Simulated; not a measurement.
{"formula": "Sc2AuAl", "space_group": "P4/mmm", "property": "relaxed structure and formation energy", "method": {"name": "r²SCAN", "program": "our DFT code", "known_error": "On alloys and other crystals with few anions or none in our tests, it missed measured formation enthalpies by 0.05 eV per atom and volumes by 1.5% on average. Its competing phases and elements may have used any of our builds. Put on one zero, their energies agreed within 0.13 meV per atom in nine of ten, but about one magnetic run in fifty ended in another state."}, "notes": ["A learned potential took the relaxation's first steps, and DFT finished it. No distortion of lower symmetry was looked for, except any that an order of spins or orbitals brings, so the crystal may be unstable against one.", "The values with spin–orbit coupling rest on a further run, with no atom moved. All the others leave it out. In our tests on six compounds, our DFT code and VASP differed by 0.01 eV per atom on average in the coupling's effect on the formation energy.", "The hull is built from a list of measured and predicted phases of these elements, in the same method. Most of those were relaxed by a learned potential and then loosely by DFT, which in a few left the potential's cell as it was.", "In our tests the cohesive energies of 22 transition metals missed by 0.4 eV per atom on average, and a compound carries its elements' errors in proportion.", "The states at the Fermi level are averaged over about 0.1 eV.", "The formation energy is relative to hcp Sc (ferromagnetic in r²SCAN, unlike the real metal; the moments lower that metal by about 40 meV per Sc atom), fcc Au and fcc Al."], "structure": {"cell": {"a": 3.32, "c": 7.084}, "sites": [["Sc", "2g", 0, 0, 0.2432], ["Au", "1c", 0.5, 0.5, 0], ["Al", "1d", 0.5, 0.5, 0.5]], "relaxed_in": "r²SCAN", "before_relaxation": {"source": "a calculated one from the Alexandria database", "space_group": "P4/mmm", "cell": {"a": 3.478, "c": 6.467}, "sites": [["Sc", "2g", 0, 0, 0.2487], ["Au", "1c", 0.5, 0.5, 0], ["Al", "1d", 0.5, 0.5, 0.5]]}}, "values": {"formation_energy_eV_per_atom": -0.65, "energy_above_hull_meV_per_atom": 47, "cohesive_energy_eV_per_atom": 4.42, "band_gap_eV": 0.0, "states_at_fermi_level_per_eV_per_atom": 0.51, "unenhanced_sommerfeld_coefficient_mJ_per_K2_per_mol_of_atoms": 1.19, "density_g_per_cm3": 6.67, "volume_Å3_per_atom": 19.53, "magnetic_order": "none", "formation_energy_with_spin_orbit_eV_per_atom": -0.665, "band_gap_with_spin_orbit_eV": 0.0, "states_at_fermi_level_with_spin_orbit_per_eV_per_atom": 0.51, "dimensions_of_bonding": 3, "is_polar": false, "nearest_neighbours_Å": {"Sc–Au": 2.91, "Sc–Al": 2.97}, "neighbours": {"Sc": "4 Au at 2.91 Å, 4 Al at 2.97 Å and 6 Sc (4 at 3.32, 1 at 3.45 and 1 at 3.64 Å)", "Au": "8 Sc at 2.91 Å and 4 Au at 3.32 Å", "Al": "8 Sc at 2.97 Å"}, "shortest_distances_of_other_pairs_Å": {"Al–Al": 3.32, "Au–Al": 3.54}, "lowest_mixture_of_other_formulas": [{"formula": "Sc2Au", "space_group": "Pnma", "share_of_atoms": 0.5, "formation_energy_eV_per_atom": -0.715, "structure_is_from": "the Materials Project"}, {"formula": "ScAl2", "space_group": "Fd-3m", "share_of_atoms": 0.25, "formation_energy_eV_per_atom": -0.53, "structure_is_from": "the Materials Project"}, {"formula": "ScAuAl", "space_group": "P-62c", "share_of_atoms": 0.25, "formation_energy_eV_per_atom": -0.824, "structure_is_from": "the Materials Project"}], "energy_above_that_mixture_meV_per_atom": 47}, "notes_on_the_results": {"notes": ["Another structure of this formula, one built by analogy in space group Fm-3m, lies 32 meV per atom above the crystal.", "No lower state came from starting with parallel or opposed spins."]}, "run_times": {"relaxation_and_ground_state": ["The learned potential PET-MAD, first guess at the structure, which DFT may not use (4 atoms): 13 s on 4 vCPUs (Intel Xeon).", "Our DFT code, r²SCAN single point, 12 runs: from 6 s (4 atoms, 384 k-points, light settings) to 28 s (8 atoms, 256 k-points, spin-polarised, light settings) on 4 vCPUs (Intel Xeon), summing to 2.5 min.", "Our DFT code, r²SCAN relaxation (4 atoms, 486 k-points, 8 steps): 25 s on 4 vCPUs (Intel Xeon).", "Our DFT code, r²SCAN relaxation (4 atoms, 2,700 k-points, 8 steps): 13 s on 16 vCPUs (Intel Xeon).", "Our DFT code, r²SCAN single point with band energies (4 atoms, 576 k-points, bands at 270 k-points): 12 s on 4 vCPUs (Intel Xeon).", "Our DFT code, r²SCAN single point with density of states (4 atoms, 1,728 k-points): 19 s on 4 vCPUs (Intel Xeon).", "Our DFT code, r²SCAN+SOC single point with density of states (4 atoms, 1,728 k-points): 9 s on 16 vCPUs (Intel Xeon).", "Together these used 21 vCPU-minutes."]}}